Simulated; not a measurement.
{"formula": "Mg5Pt6In", "space_group": "Immm", "property": "Bader charges", "method": {"name": "r²SCAN, with Bader's analysis of the density", "program": "our DFT code", "known_error": "In our tests on over 100 crystals, our DFT code's and VASP's mean charges of an element differed by 0.01 e in the median, and by about 0.3 e at most, in perchlorates, where our DFT code's match a calculation with all the electrons."}, "notes": ["Sites are numbered by element in the order of the structure's list, and are given only where an element's atoms differ by 0.05 e or more.", "A Bader charge is not an oxidation state: in a salt it's usually smaller, and in an alloy it also counts how the atoms share the space.", "Our own script averages the atoms' charges, and gives any maximum of the density on a bond between two like atoms of a non-metal or metalloid to those atoms.", "Electrons between the atoms, as in an electride, count as an atom's unless the density has a maximum there.", "The values leave out spin–orbit coupling."], "structure": {"cell": {"a": 4.2, "b": 7.173, "c": 12.598}, "sites": [["Mg", "2a", 0, 0, 0], ["Mg", "4i", 0, 0, 0.3318], ["Mg", "4j", 0.5, 0, 0.1669], ["Pt", "4h", 0, 0.2551, 0.5], ["Pt", "8l", 0, 0.2478, 0.168], ["In", "2d", 0.5, 0, 0.5]], "relaxed_in": "r²SCAN", "starting_structure": "a calculated one from the Alexandria database"}, "values": {"mean_charges_e": {"Mg": 1.63, "Pt": -1.48, "In": 0.75}, "charges_of_unlike_sites_e": {"Pt1": -1.42, "Pt2": -1.51}, "mean_basin_volumes_Å3": {"Mg": 5.2, "Pt": 24.8, "In": 14.9}}, "ground_state": {"method": "r²SCAN", "program": "our DFT code", "energy_above_hull_meV_per_atom": 0, "magnetic_order": "none"}, "run_times": {"this_property": ["Our DFT code, r²SCAN single point with Bader charges (12 atoms, 480 k-points): 10 s on 16 vCPUs (AMD EPYC)."]}}